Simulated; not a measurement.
{"formula": "C7H4AgNO5", "space_group": "P2_1/c", "property": "Bader charges", "method": {"name": "r²SCAN+rVV10, with Bader's analysis of the density", "program": "our DFT code", "known_error": "In our tests on over 100 crystals, our DFT code's and VASP's mean charges of an element differed by 0.01 e in the median, and by about 0.3 e at most, in perchlorates, where our DFT code's match a calculation with all the electrons."}, "notes": ["Sites are numbered by element in the order of the structure's list, and are given only where an element's atoms differ by 0.05 e or more.", "A Bader charge is not an oxidation state: in a salt it's usually smaller, and in an alloy it also counts how the atoms share the space.", "Our own script averages the atoms' charges, and gives any maximum of the density on a bond between two like atoms of a non-metal or metalloid to those atoms.", "The remaining notes are on the crystal's structure and ground state.", "r²SCAN+rVV10 puts Cu's and Ag's filled d levels too high, so such a compound's gap is typically 0.6 to 1.1 eV too narrow, and can close."], "caution": "The crystal's structure or ground state is in some doubt; see the notes after the results.", "values": {"mean_charges_e": {"Ag": 0.66, "C": 0.35, "O": -0.92, "N": 0.39, "H": 0.27}, "charges_of_unlike_sites_e": {"C1": 0.01, "C2": -0.01, "C3": 1.66, "C4": 0.03, "C5": 0.04, "C6": 0.53, "C7": 0.2, "O1": -0.48, "O2": -1.22, "O3": -0.46, "O4": -1.21, "O5": -1.23, "H1": 0.17, "H2": 0.14, "H3": 0.12, "H4": 0.65}, "mean_basin_volumes_Å3": {"Ag": 18.3, "C": 8.7, "O": 15.2, "N": 7.0, "H": 4.6}}, "structure": {"cell": {"a": 3.467, "b": 31.177, "c": 7.342, "beta": 114.22}, "sites": [["Ag", "4e", 0.1764, 0.0267, 0.3895], ["C", "4e", 0.0646, 0.6469, 0.6554], ["C", "4e", 0.054, 0.1041, 0.8944], ["C", "4e", 0.1611, 0.569, 0.7475], ["C", "4e", 0.132, 0.1797, 0.977], ["C", "4e", 0.4205, 0.6271, 0.2824], ["C", "4e", 0.3815, 0.0947, 0.082], ["C", "4e", 0.4486, 0.1688, 0.161], ["O", "4e", -0.018, 0.1936, 0.4523], ["O", "4e", -0.0107, 0.031, 0.8043], ["O", "4e", 0.4903, 0.739, 0.2325], ["O", "4e", 0.4728, 0.5777, 0.9064], ["O", "4e", 0.4899, 0.5537, 0.3653], ["N", "4e", 0.3373, 0.7031, 0.1955], ["H", "4e", 0.0432, 0.2129, 0.9396], ["H", "4e", 0.1707, 0.6201, 0.1378], ["H", "4e", 0.3152, 0.654, 0.7997], ["H", "4e", 0.3313, 0.036, 0.0128]], "relaxed_in": "r²SCAN+rVV10", "starting_structure": "a measured one from the Crystallography Open Database"}, "ground_state": {"method": "r²SCAN+rVV10", "program": "our DFT code", "energy_above_hull_meV_per_atom": 382, "magnetic_order": "none"}, "notes_on_the_results": {"notes": ["The remaining notes are on the crystal's structure and ground state.", "The crystal's relaxation moved far from the starting structure.", "Its volume ends 6% smaller than in the measured structure from which it began. The calculation leaves out thermal and zero-point expansion."]}, "run_times": {"this_property": ["Our DFT code, r²SCAN+rVV10 single point with Bader charges (72 atoms, 60 k-points): 50 s on 16 vCPUs (AMD EPYC)."]}}